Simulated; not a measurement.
{"property": "core-level binding energies and their shifts (XPS)", "surface": "bare Si(100), with buckled dimers (p(2×2))", "species": "C4F6 (hexafluorobutadiene), adsorbed whole. 4 of its C are each bonded to 1 Si of the surface.", "structure_from": "r²SCAN+rVV10 in our DFT code relaxed it, after a search with a learned potential. It's the lowest structure found in which the adsorbate stays whole, and its reactions, which may lead lower, weren't searched for. In that functional it lies at -3.43 eV from the clean slab and the free adsorbate.", "series": ["Core levels after adsorption of the fluorocarbons on bare Si(100), with buckled dimers (p(2×2)), changing the carbon frame", "Core levels after adsorption of C4F6 on the bare (100) faces of group IV, changing the crystal", "Core levels after adsorption of C4F6 on Si(100), changing how the surface is ended"], "slab": "The slab was cut from the bulk crystal, with 7 atomic layers and an H-capped back. The lowest 2 layers and their H are held. Here its cell has 56 Si, 16 H, 6 F and 4 C in all, on 1.18 nm², which makes 0.85 of the added species per nm². The p(2×2) buckling stands in for the real face's closely related c(4×2).", "definition": "A binding energy is the energy that takes one electron out of that atom's core shell, with the other electrons relaxed and the nuclei held, as in the main line of an X-ray photoelectron spectrum (XPS). It counts from the clean face's vacuum level, with the substrate's own lines held where they are on the clean face, as spectra are aligned in practice. A measured spectrum counts from the sample's Fermi level, and so lies several eV lower, so it's the distances between the lines here, the substrate's included, that compare with one. A shift is this line less the other, so that a positive one is a higher binding energy. Its initial-state part is the change in the depth of the shell's Kohn–Sham level without a hole, and its final-state part is the rest, which is negative where the hole is better screened. Satellites, multiplets and vibrations are left out.", "method": "Plane-wave PAW DFT in VASP 6.6.1, in r²SCAN, HSE06 and PBEsol, all on that one structure, with a cutoff of 450 eV, real-space projectors, Gaussian smearing of 0.05 eV, a shifted 2×2 mesh, and the Coulomb kernel cut off across the vacuum. The PAW files are Si_GW, H, F and C. Each energy is the difference of two self-consistent total energies, with and without the hole (ΔSCF). The hole is spherical and has no spin, and the rest of the core is frozen. The runs have no spin. The electron leaves the slab. Our own classical correction turns the thin slab, with a hole in every cell, into a thick solid with one hole. It treats the hole as a charge in a layered dielectric (after Komsa and Pasquarello, Phys. Rev. Lett. 110, 095505, 2013), whose permittivity is the slab's own answer to a field in r²SCAN. With a hole the bands' fillings are held, with few or no empty bands, so VASP's warnings of too few bands and of their order are expected. The energy is minimised until a step gains under 3 meV, or for at most 16 steps (twice, if those still gain over 30), in PBEsol from the ground state's orbitals, and then in each other functional from the last one's. That aims at the state which grows out of the ground state, though where the hole pulls an empty level down, electrons can drift into it. HSE06 took one point of that mesh, plus r²SCAN's change from there to the whole mesh. Charges are Bader's, from critic2, and count the hole's own. They're only a rough guide to a shift, since a hole makes its atom's basin swell, and the border between two atoms of one element moves easily. So a species' gain of Bader electrons overstates what the hole draws from the slab, most of all where its atom is bonded to the surface. A bond here is a distance within about 0.4 Å of the sum of two covalent radii.", "scale": "The calculation gives only differences, so each functional is made to match one measured line of each element, which no shift depends on: C 1s at 290.84 eV in CH4 gas (as given by Wang and Chong, 2025); F 1s at 694.31 eV in HF gas (as given by Beach, 1985); Si 2p3/2 at 107.1 eV in SiH4 gas (our estimate from the 107.3 eV that Ozaki et al., 2016 give for Si 2p, which we take for the doublet's centre).", "known_errors": "Our lab check was on bare and ended faces of Si, Ge, diamond and SiC, small organic molecules on Si and Ge, and bare III–V faces. r²SCAN missed 31 measured shifts between two lines of one element in one sample by 0.12 eV on average, or 25% of their mean size (HSE06 by 0.12 eV and PBEsol by 0.14 eV), and by 0.6 at most, and had the right sign in 24 of the 25 of 0.2 eV or more. It missed 6 distances between lines of unlike elements by 0.17 eV on average, or 0.06% (HSE06 by 0.16 eV and PBEsol by 0.24 eV), and by 0.3 at most. In a change of those from one species or surface to another it missed by 0.23 eV, or 25% of the changes' mean size. That met our own marks. It had no case like this one, with such a species on this sort of substrate, so these values' errors may be larger. On the molecules by which we chose the PAW files, r²SCAN's shifts differed on average from those of all-electron PySCF, whose whole core relaxes, by 0.05 eV for C (1%; 10 molecules; 0.03 eV in the final-state part alone), 0.03 eV for F (3%; 8 molecules; 0.01 eV in the final-state part alone) and 0.18 eV for Si (7%; 6 molecules; 0.11 eV in the final-state part alone). In tests on a few insulators and semiconductors, a line moved by 0.03 eV on average and 0.16 at most with the holes twice as far apart, at the same coverage (21 holes, in PBEsol); by 0.03 eV on average and 0.10 at most with a thicker slab (9 holes, in PBEsol); by 0.01 eV on average and 0.08 at most with a finer k-mesh (15 holes, in PBEsol); by 0.03 eV on average and 0.13 at most with a cutoff of 600 eV and exact projectors (9 holes, in r²SCAN). No shift of a surface species from a free molecule was checked against measurements, and such a one also has the error of the face's vacuum level. The lines are for this coverage, and include the field of the species in the other cells. In three PBEsol tests outside metals, a quarter of the coverage moved a line by 0.14 to 0.37 eV, or 14 to 27% of the species' change to the vacuum level. A line also depends on its structure: bonds 0.02 Å shorter moved one molecule's Hf 4f by 0.22 eV.", "substrate": {"about": "Its own lines are of a hole on one atom near the clean slab's middle, which is only 4 Å under its outermost atoms, moved by their initial-state shifts to the mean of that element's atoms there.", "binding_energy_eV": {"Si 2p3/2": {"r²SCAN": 104.24, "HSE06": 104.29, "PBEsol": 104.34}}, "standard_deviation_of_those_atoms'_levels_in_r²SCAN_eV": {"Si": 0.17}, "electronic_permittivity_in_the_slab's_middle_in_r²SCAN": 12.6, "change_of_the_vacuum_level_from_the_clean_face's_in_r²SCAN_eV": 0.82}, "lines": [{"line": "C 1s", "atom": "C1", "which_is": "C in C4F6, bonded to 2 F and C, and to Si of the surface", "atoms_like_it_with_itself": 2, "bond_lengths_ang": {"F": [1.36, 1.39], "C": [1.57], "surface Si": [1.97]}, "height_over_the_clean_face's_outermost_heavy_atom_ang": 1.3, "binding_energy_eV": {"r²SCAN": 293.04, "HSE06": 293.17, "PBEsol": 293.01}, "shifts": [{"from": "free C4F6's C bonded to 2 F and C", "eV": {"r²SCAN": -3.06, "HSE06": -3.1, "PBEsol": -2.96}, "initial-state_part_in_r²SCAN_eV": -0.79, "final-state_part_in_r²SCAN_eV": -2.27}], "in_r²SCAN": {"bader_charge_without_and_with_the_hole_e": [0.62, 0.05], "species'_gain_of_bader_electrons_with_the_hole": 0.45, "correction_for_the_hole's_images_already_included_eV": 2.54}}, {"line": "F 1s", "atom": "F2", "which_is": "F in C4F6, bonded to C", "atoms_like_it_with_itself": 6, "bond_lengths_ang": {"C": [1.36]}, "height_over_the_clean_face's_outermost_heavy_atom_ang": 2.4, "binding_energy_eV": {"r²SCAN": 691.14, "HSE06": 691.06, "PBEsol": 691.14}, "shifts": [{"from": "free C4F6's F bonded to C (the mean of 6 such atoms, at 694.42 eV in r²SCAN, which lie from 693.71 to 694.79)", "eV": {"r²SCAN": -3.28, "HSE06": -3.42, "PBEsol": -3.26}, "initial-state_part_in_r²SCAN_eV": -1.32, "final-state_part_in_r²SCAN_eV": -1.96}], "in_r²SCAN": {"bader_charge_without_and_with_the_hole_e": [-0.66, 0.05], "species'_gain_of_bader_electrons_with_the_hole": 0.38, "range_of_the_like_atoms'_initial-state_shifts_from_this_one_eV": [-0.2, 0.07], "correction_for_the_hole's_images_already_included_eV": 2.76}}, {"line": "C 1s", "atom": "C3", "which_is": "C in C4F6, bonded to F and 2 C, and to Si of the surface", "atoms_like_it_with_itself": 2, "bond_lengths_ang": {"F": [1.37], "C": [1.57, 1.62], "surface Si": [2.02]}, "height_over_the_clean_face's_outermost_heavy_atom_ang": 1.3, "binding_energy_eV": {"r²SCAN": 291.14, "HSE06": 291.24, "PBEsol": 291.2}, "shifts": [{"from": "free C4F6's C bonded to 2 C and F", "eV": {"r²SCAN": -3.02, "HSE06": -3.08, "PBEsol": -2.9}, "initial-state_part_in_r²SCAN_eV": -0.12, "final-state_part_in_r²SCAN_eV": -2.9}], "in_r²SCAN": {"bader_charge_without_and_with_the_hole_e": [0.09, -0.47], "species'_gain_of_bader_electrons_with_the_hole": 0.51, "correction_for_the_hole's_images_already_included_eV": 2.52}}, {"line": "Si 2p3/2", "atom": "Si4", "which_is": "surface Si bonded to 3 Si, and to C of the species", "atoms_like_it_with_itself": 4, "bond_lengths_ang": {"Si": [2.32, 2.33, 2.38], "species C": [2.0]}, "height_over_the_clean_face's_outermost_heavy_atom_ang": -0.4, "binding_energy_eV": {"r²SCAN": 104.26, "HSE06": 104.35, "PBEsol": 104.34}, "shifts": [{"from": "the substrate's own line", "eV": {"r²SCAN": 0.01, "HSE06": 0.05, "PBEsol": 0.0}, "initial-state_part_in_r²SCAN_eV": -0.07, "final-state_part_in_r²SCAN_eV": 0.08}], "in_r²SCAN": {"bader_charge_without_and_with_the_hole_e": [0.51, -0.82], "range_of_the_like_atoms'_initial-state_shifts_from_this_one_eV": [-0.09, 0.15], "correction_for_the_hole's_images_already_included_eV": 2.33}}], "agreement_of_the_functionals": {"shifts_whose_sign_they_agree_on": 3, "shifts_whose_sign_they_disagree_on": 0, "other_shifts_within_0.1_eV_of_zero_in_one_or_more": 1, "their_mean_span": "0.13 eV, or 6% of the shifts' mean size"}, "clean_face's_top_atoms'_binding_energies_in_r²SCAN_eV": ["Si bonded to 3 Si, 0.0 Å deep: 103.74", "Si bonded to 4 Si, 1.5 Å deep: 104.27", "Si bonded to 3 Si, 0.7 Å deep: 104.46"], "structure": {"about": "In Å, with z along the outward normal. The atoms with lines are numbered, and the rest of the species and the slab's nearest atoms follow.", "cell_ang": [[10.872, 0.0, 0.0], [0.0, 10.872, 0.0], [0.0, 0.0, 22.0]], "atoms": ["C1 0.00 0.00 0.00", "F2 0.62 0.31 1.17", "C3 0.70 -2.65 0.03", "Si4 -1.38 -1.97 -1.68", "F -1.19 0.72 0.01", "C -0.44 -1.51 0.03", "F -1.18 -1.66 1.18", "F 0.57 -3.38 1.19", "C 2.21 -2.20 -0.01", "F 2.94 -3.38 -0.01", "F 2.53 -1.58 1.16", "Si 1.00 0.49 -1.63", "Si 2.63 -1.20 -1.65", "Si 0.24 -3.65 -1.66", "Si -0.65 -0.28 -3.08", "Si -3.35 -2.91 -2.63", "Si 1.89 -2.87 -3.08", "Si -2.04 -4.26 -4.14", "Si 0.62 -1.58 -4.52"]}, "run_times": ["the ground state of a slab in VASP, in PBEsol and then r²SCAN, with its answer to a field (82 atoms): 465 s on 16 vCPUs (Intel Xeon).", "the ground state of a slab in VASP, in PBEsol and then r²SCAN and then HSE06 (82 atoms): 392 s on 16 vCPUs (Intel Xeon).", "a core hole of a slab in VASP, in PBEsol and then r²SCAN, 4 runs (82 atoms): 253 to 350 s each on 16 vCPUs (AMD EPYC, Intel Xeon).", "a core hole of a slab in VASP, in PBEsol and then r²SCAN and then HSE06, 4 runs (82 atoms): 383 to 532 s each on 16 vCPUs (AMD EPYC)."]}